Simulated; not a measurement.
{"material": "amorphous SiO₂/largely crystalline HfO₂ with an oxide layer of 50% Gd and 50% Yb", "family": "dipole layers between amorphous silica and largely crystalline hafnia", "design": {"dopant": "Gd", "codopant": "Yb", "share": 50}, "added_cations_1e14_per_cm2": {"Gd": 3.63, "Yb": 3.63}, "method": "Learned potentials made this structure. NEP89 quenched the two films, and PET-MAD relaxed them, and then, with every mass set to 25 u, melted the middle of the stack at 5000 K, held it at 3200 K for 4.5 ps, cooled it to 1400 K in 9 ps and then to 100 K, and relaxed it. r²SCAN in VASP at 420 eV (PAW, Γ point, dipole correction) then relaxed it for up to 12 steps, towards 0.12 eV/Å. Atoms tagged 0 stayed where the potentials put them, and those tagged 2 moved as one body. A threshold shift is the vacuum step of a blank, which is the same stack with a layer of HfO₂, less this stack's. The learned potential is poor for open 4f shells, so it melted Y in place of Gd, and only the DFT relaxation tells the two apart. There Gd is trivalent, with its 4f electrons held in the core, so their levels are left out of the gap. The learned potential is poor for open 4f shells, so it melted Lu in place of Yb, and only the DFT relaxation tells the two apart. There Yb is trivalent, with its 4f electrons held in the core, so their levels are left out of the gap. Our DFT code has no PAW file of Eu, Gd or Yb with 4f in the core, so VASP calculated these cells. The undoped ones are our DFT code's.", "check_against_measurements": "This method missed its check: for six elements, differences between mean shifts were 0.32 V off, where 0.25 was allowed and predicting no change gives 0.44. That supports a large change's direction, and not its size. The other quantities are unchecked. Measured with Gd alone, in other stacks: about −0.35 V from a cap of unknown dose, though +0.11 V without the gate's silicon overlayer (Caraveo-Frescas et al., Applied Physics Letters, 2012). No measured shift was compared for Yb.", "limits": "There is no silicon channel, gate metal or fixed charge, and the layer was put at the interface by hand. The potentials have no explicit long-range electrostatics. PET-MAD's energies favour large dipoles more than r²SCAN's do, so it probably exaggerates differences between layers. The slab's free faces can set its gap. The melt's height is fixed by an assumed volume for each oxide, which the added thickness mostly repeats.", "note": "This is one small glass. Its step scatters from glass to glass by 0.6 to 1.2 V, depending on the layer, so only the mean of many is a prediction. A state's shares are of its weight inside VASP's PAW spheres, and another division would give other shares.", "zero_of_the_shifts": "The blank only adds HfO₂ to HfO₂, which should shift nothing, yet its vacuum step lies 0.26 ± 0.05 V from that of the stack with no layer, for an unknown cause. So the zero of these shifts is unsure by about that much, and those from the blank were mostly more negative than the measured ones.", "threshold_shift_of_all_cells_V": {"mean": -0.424, "standard_error": 0.083, "cells": 128, "mean_from_the_stack_with_no_layer": -0.159}, "r2SCAN": {"vacuum_step_hafnia_less_silica_eV": 0.471, "slab_gap_eV": 3.518, "highest_filled_state_shares": {"O": 0.89, "Si": 0.0, "Hf": 0.1, "Yb": 0.0, "Gd": 0.0}, "lowest_empty_state_shares": {"O": 0.45, "Si": 0.21, "Hf": 0.03, "Yb": 0.07, "Gd": 0.24}, "threshold_shift_V": -1.823, "largest_force_left_eV_per_angstrom": 0.172, "dopants": {"Gd": {"effective_coordination_number": 4.16, "oxygen_bond_angstrom": 2.236, "share_of_its_oxygens_on_Si": 0.53, "share_of_its_oxygens_on_Hf": 0.35}, "Yb": {"effective_coordination_number": 5.56, "oxygen_bond_angstrom": 2.236, "share_of_its_oxygens_on_Si": 0.53, "share_of_its_oxygens_on_Hf": 0.29}}, "Si_O_Si_bridges": 40, "oxygens_on_one_Si": 16, "O_O_bonds": 0}, "structure_from_the_learned_potentials": {"cell_angstrom": [10.5, 10.5, 29.0], "elements": "O O O O Si O O Si O Si O Si O O O O O Si Si O O Si Si Si O Si O O O Si O O O Si Si O O O Si O Si O O Si O Si O O Si O O O O O Si O O O O O O Si O Si Si O O O Si O O Si O O Hf O O O O O Hf O Hf Hf O O O Hf Hf O Hf Hf O O Hf Hf O O O O O O O O O Hf O O Hf Hf O O O O O O O Hf O O O Hf Hf Hf O Hf Hf O O O Hf O O O Hf O O O Hf O Hf O Hf O O Yb O O O O Gd Yb O O Yb Gd Yb Gd O Gd O O O O", "tags": "11101010110011101010101001111111010100000111000000000001100111001111000111221212221211212222211111112212122121221211212111211122221221122111212211111111111111111111", "positions_angstrom": [[3.586, 5.462, 11.772], [7.46, 7.994, 9.703], [9.951, 2.794, 11.774], [5.884, 2.443, 5.428], [0.962, 2.352, 11.381], [0.564, 1.267, 5.343], [8.727, 0.349, 11.875], [8.22, 1.629, 8.228], [9.014, 6.091, 9.219], [3.343, 4.393, 10.62], [4.979, 0.571, 7.194], [3.121, 4.092, 7.611], [5.938, 8.579, 11.836], [0.201, 8.131, 9.942], [10.488, 10.271, 14.843], [8.508, 2.124, 5.189], [1.427, 7.459, 12.772], [9.2, 8.319, 5.806], [1.427, 7.762, 8.876], [8.0, 7.351, 5.2], [5.791, 1.046, 9.715], [5.835, 0.018, 8.447], [6.472, 7.368, 10.889], [1.862, 1.843, 8.706], [3.276, 1.653, 5.56], [4.326, 7.816, 8.97], [8.476, 2.018, 9.746], [3.316, 4.822, 9.06], [10.305, 5.871, 11.552], [10.33, 6.466, 10.069], [7.271, 2.46, 12.03], [1.122, 6.152, 9.083], [7.012, 6.582, 7.477], [0.34, 6.291, 13.068], [3.934, 6.487, 6.098], [2.85, 8.176, 9.585], [9.583, 1.3, 7.425], [5.411, 6.386, 5.404], [4.66, 1.943, 6.378], [0.157, 7.94, 5.156], [6.974, 6.236, 5.875], [1.548, 1.329, 12.461], [3.259, 1.686, 9.491], [8.651, 1.889, 11.368], [1.915, 0.639, 7.614], [9.534, 1.0, 5.822], [1.792, 3.168, 7.743], [2.84, 7.321, 5.239], [8.152, 7.243, 8.437], [7.395, 0.229, 8.04], [2.162, 9.77, 5.353], [4.149, 7.168, 7.54], [7.429, 4.682, 5.557], [3.195, 5.057, 6.323], [1.643, 8.293, 5.736], [4.5, 0.966, 11.781], [5.062, 6.94, 10.088], [9.048, 9.944, 5.554], [7.467, 2.858, 7.47], [6.913, 6.054, 11.657], [4.715, 3.404, 10.677], [9.341, 6.927, 15.47], [4.41, 3.12, 7.467], [1.981, 0.748, 5.968], [4.533, 1.78, 10.438], [0.762, 1.732, 9.861], [5.209, 9.135, 8.831], [2.02, 3.595, 11.173], [7.337, 3.072, 5.862], [9.196, 7.953, 7.408], [1.437, 8.235, 7.333], [4.542, 6.197, 15.591], [7.965, 7.651, 16.047], [2.155, 3.15, 18.008], [2.226, 0.551, 23.416], [0.474, 6.95, 23.84], [5.91, 5.341, 15.864], [2.23, 9.798, 21.832], [7.636, 8.973, 20.029], [5.727, 9.805, 21.828], [9.226, 0.553, 23.414], [5.727, 7.278, 22.029], [9.426, 10.115, 19.847], [5.726, 0.555, 23.412], [8.892, 6.662, 18.391], [3.847, 3.204, 20.249], [5.726, 2.028, 22.022], [7.158, 1.835, 17.812], [7.478, 8.392, 22.312], [7.477, 4.51, 23.785], [5.726, 5.805, 23.417], [0.478, 3.138, 22.314], [3.978, 4.509, 23.788], [0.63, 3.455, 20.191], [4.287, 7.526, 18.416], [0.458, 2.166, 18.747], [1.409, 0.518, 17.736], [4.013, 8.708, 20.148], [6.289, 6.726, 18.256], [0.917, 5.055, 13.951], [0.477, 4.508, 23.785], [9.227, 7.273, 22.019], [4.559, 7.649, 16.337], [7.48, 6.952, 23.839], [1.04, 5.482, 18.181], [7.478, 3.142, 22.311], [2.227, 7.271, 22.026], [0.386, 8.563, 20.065], [3.976, 8.39, 22.316], [7.473, 5.442, 17.119], [7.477, 9.76, 23.787], [0.475, 9.757, 23.782], [2.863, 9.587, 13.108], [2.227, 2.021, 22.024], [3.516, 0.124, 15.753], [6.743, 1.255, 19.627], [3.975, 6.951, 23.844], [2.494, 4.412, 19.704], [9.228, 2.024, 22.024], [9.114, 1.254, 18.667], [3.698, 0.583, 19.084], [0.392, 7.312, 18.196], [3.976, 3.141, 22.314], [7.662, 8.22, 18.125], [10.335, 2.445, 16.732], [2.165, 9.839, 19.575], [2.226, 5.801, 23.417], [5.726, 4.556, 21.83], [3.976, 1.701, 23.84], [3.978, 9.759, 23.789], [3.221, 1.594, 17.022], [7.476, 1.702, 23.837], [9.224, 9.801, 21.829], [5.789, 9.297, 18.144], [5.421, 10.361, 19.828], [9.228, 4.55, 21.828], [0.477, 1.699, 23.843], [0.654, 0.658, 20.145], [9.9, 0.415, 16.526], [2.29, 8.295, 18.234], [9.226, 5.804, 23.411], [3.179, 5.337, 15.903], [0.478, 8.387, 22.311], [2.229, 4.55, 21.832], [3.664, 5.914, 19.162], [3.035, 4.496, 13.899], [7.564, 3.711, 17.914], [4.533, 3.158, 13.475], [5.677, 0.212, 14.021], [2.569, 2.698, 15.381], [6.05, 4.206, 12.448], [6.508, 0.141, 12.197], [5.302, 1.575, 17.066], [9.582, 7.032, 13.849], [1.081, 4.307, 16.317], [3.663, 7.754, 12.424], [3.567, 1.092, 13.757], [0.727, 9.729, 12.959], [9.144, 5.348, 15.904], [5.542, 9.968, 15.946], [4.427, 6.361, 13.961], [7.832, 0.437, 16.461], [0.19, 7.425, 16.215], [9.526, 9.269, 17.939]]}, "structure_after_r2SCAN": {"cell_angstrom": [10.5, 10.5, 29.0], "elements": "O O O O Si O O Si O Si O Si O O O O O Si Si O O Si Si Si O Si O O O Si O O O Si Si O O O Si O Si O O Si O Si O O Si O O O O O Si O O O O O O Si O Si Si O O O Si O O Si O O Hf O O O O O Hf O Hf Hf O O O Hf Hf O Hf Hf O O Hf Hf O O O O O O O O O Hf O O Hf Hf O O O O O O O Hf O O O Hf Hf Hf O Hf Hf O O O Hf O O O Hf O O O Hf O Hf O Hf O O Yb O O O O Gd Yb O O Yb Gd Yb Gd O Gd O O O O", "tags": "11101010110011101010101001111111010100000111000000000001100111001111000111221212221211212222211111112212122121221211212111211122221221122111212211111111111111111111", "positions_angstrom": [[3.589, 5.567, 11.769], [7.48, 8.048, 9.677], [9.94, 2.946, 11.703], [5.884, 2.443, 5.428], [0.957, 2.486, 11.351], [0.564, 1.267, 5.343], [8.813, 0.46, 11.92], [8.22, 1.629, 8.228], [9.008, 6.104, 9.239], [3.34, 4.501, 10.612], [4.979, 0.571, 7.194], [3.121, 4.092, 7.611], [5.923, 8.736, 11.739], [0.16, 8.203, 9.879], [10.439, 10.667, 14.92], [8.508, 2.124, 5.189], [1.382, 7.719, 12.668], [9.2, 8.319, 5.806], [1.42, 7.789, 8.886], [8.0, 7.351, 5.2], [5.78, 1.078, 9.695], [5.835, 0.018, 8.447], [6.478, 7.47, 10.88], [1.862, 1.843, 8.706], [3.276, 1.653, 5.56], [4.333, 7.816, 8.968], [8.486, 2.032, 9.735], [3.328, 4.873, 9.028], [10.212, 6.064, 11.632], [10.297, 6.548, 10.11], [7.267, 2.508, 11.983], [1.117, 6.184, 9.165], [7.012, 6.582, 7.477], [0.306, 6.592, 13.095], [3.934, 6.487, 6.098], [2.858, 8.196, 9.582], [9.583, 1.3, 7.425], [5.411, 6.386, 5.404], [4.66, 1.943, 6.378], [0.157, 7.94, 5.156], [6.974, 6.236, 5.875], [1.544, 1.544, 12.495], [3.262, 1.702, 9.478], [8.677, 1.974, 11.354], [1.915, 0.639, 7.614], [9.534, 1.0, 5.822], [1.792, 3.168, 7.743], [2.84, 7.321, 5.239], [8.152, 7.243, 8.437], [7.395, 0.229, 8.04], [2.162, 9.77, 5.353], [4.149, 7.168, 7.54], [7.429, 4.682, 5.557], [3.195, 5.057, 6.323], [1.643, 8.293, 5.736], [4.503, 1.06, 11.786], [5.118, 6.949, 10.052], [9.048, 9.944, 5.554], [7.467, 2.858, 7.47], [6.952, 6.215, 11.719], [4.693, 3.469, 10.651], [9.305, 7.37, 15.51], [4.41, 3.12, 7.467], [1.981, 0.748, 5.968], [4.532, 1.839, 10.422], [0.778, 1.738, 9.879], [5.203, 9.14, 8.805], [1.977, 3.728, 11.064], [7.337, 3.072, 5.862], [9.196, 7.953, 7.408], [1.437, 8.235, 7.333], [4.472, 6.592, 15.64], [7.943, 8.135, 16.078], [2.157, 3.582, 18.041], [2.226, 1.049, 23.434], [0.474, 7.447, 23.858], [5.868, 5.786, 15.908], [2.23, 10.295, 21.85], [7.653, 9.424, 20.068], [5.727, 10.303, 21.846], [9.226, 1.05, 23.432], [5.727, 7.776, 22.047], [9.42, 10.581, 19.876], [5.726, 1.052, 23.431], [8.893, 7.101, 18.383], [3.845, 3.68, 20.273], [5.726, 2.526, 22.041], [7.144, 2.284, 17.841], [7.478, 8.889, 22.33], [7.477, 5.007, 23.803], [5.726, 6.302, 23.435], [0.478, 3.635, 22.332], [3.978, 5.006, 23.807], [0.63, 3.912, 20.212], [4.277, 7.97, 18.477], [0.46, 2.614, 18.784], [1.405, 0.965, 17.749], [4.002, 9.179, 20.179], [6.278, 7.175, 18.294], [0.924, 5.402, 14.003], [0.477, 5.005, 23.804], [9.227, 7.771, 22.038], [4.479, 8.04, 16.396], [7.48, 7.449, 23.857], [1.036, 5.947, 18.198], [7.478, 3.639, 22.33], [2.227, 7.768, 22.044], [0.376, 9.029, 20.084], [3.976, 8.887, 22.334], [7.427, 5.896, 17.15], [7.477, 10.257, 23.805], [0.475, 10.255, 23.801], [2.801, 9.826, 13.2], [2.227, 2.518, 22.043], [3.531, 0.537, 15.791], [6.738, 1.688, 19.645], [3.975, 7.448, 23.862], [2.485, 4.86, 19.74], [9.228, 2.521, 22.043], [9.11, 1.714, 18.688], [3.683, 1.018, 19.09], [0.398, 7.769, 18.226], [3.976, 3.638, 22.332], [7.666, 8.646, 18.196], [10.337, 2.899, 16.769], [2.159, 10.289, 19.606], [2.226, 6.298, 23.436], [5.726, 5.054, 21.848], [3.976, 2.198, 23.858], [3.978, 10.256, 23.807], [3.202, 2.01, 17.048], [7.476, 2.2, 23.856], [9.224, 10.299, 21.847], [5.794, 9.71, 18.216], [5.406, 10.82, 19.858], [9.228, 5.048, 21.846], [0.477, 2.196, 23.862], [0.65, 1.109, 20.147], [9.889, 0.874, 16.589], [2.278, 8.744, 18.276], [9.226, 6.301, 23.43], [3.144, 5.683, 15.956], [0.478, 8.884, 22.329], [2.229, 5.047, 21.851], [3.64, 6.378, 19.21], [3.046, 4.758, 13.974], [7.517, 4.16, 17.907], [4.487, 3.372, 13.454], [5.655, 0.411, 13.994], [2.538, 3.082, 15.401], [6.081, 4.306, 12.403], [6.523, 0.264, 12.212], [5.292, 1.99, 17.105], [9.614, 7.455, 13.878], [1.075, 4.722, 16.376], [3.609, 8.031, 12.411], [3.536, 1.313, 13.76], [0.612, 9.962, 13.051], [9.057, 5.794, 15.898], [5.573, 10.36, 16.012], [4.314, 6.707, 14.004], [7.833, 0.926, 16.48], [0.169, 7.839, 16.25], [9.509, 9.728, 17.972]]}, "run_times": ["melt and quench of 2 cells with the learned potential PET-MAD, 64 runs (164 atoms): 2,868 to 4,470 s each on 4 vCPUs (AMD EPYC, Intel Xeon).", "r²SCAN relaxation in VASP, 128 runs (164 atoms): 917 to 5,126 s each on 16 vCPUs (AMD EPYC, Intel Xeon).", "HSE06 single point in VASP, 4 runs (164 atoms): 1,371 to 2,022 s each on 16 vCPUs (AMD EPYC, Intel Xeon)."]}